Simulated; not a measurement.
{"property": "adsorption energy", "adsorbate": "HNO3", "adsorbate_name": "nitric acid", "adsorbate_formula": "HNO3", "surface": "bare Cu(111)", "series": ["Adsorption of HNO3 on the metals, nitrides and oxides that meet in selective deposition, changing the surface"], "definition": "The energy of the slab with one adsorbate, less those of the relaxed clean slab and the free adsorbate, so that a negative one means binding. It has no zero-point, thermal or spin–orbit term.", "method": "Plane-wave PAW DFT, with a dipole correction and Gaussian smearing of 0.2 eV, extrapolated to none. r²SCAN+rVV10 relaxed the slabs at a cutoff of 570 eV with a shifted 2×2 mesh, and their energies are single points with a shifted 4×4 mesh. rev-vdW-DF2 and vdW-DF2 each relaxed the lowest structure and its references again, with no search of its own (so a looser form may be lower in it) and with the slab scaled to its own lattice, at 510 eV (570 for vdW-DF2). The free adsorbate is in a box, at Γ with 0.01 eV of smearing. The DFT code's cutoffs are the middle of a smooth edge, and its single points have its search for lower electronic states. The slab's runs have no spin.", "slab": "The slab was cut from the bulk crystal, with 4 atomic layers. The lowest 2 are held at the bulk's places. Its cell has 64 Cu, and one adsorbate on one side, which is 1.14 per nm².", "search": "The learned potential PET-MAD with D3 and another learned potential proposed poses from 208 starts and 48 further moves. DFT took a few steps in 12 trials, and went on to relax 7. The search was for the whole molecule, and didn't look for its reactions, whose products may lie much lower. Whichever whole structure was lowest was relaxed further, with a tolerance of 0.005 eV/Å, and 1 that then reacted was dropped. Starts were put in contact, so a barrier may lie between the gas and a structure here.", "known_errors": "Against 16 measured energies of NH₃ and small organic molecules on Cu, Ag, Au and Pt, r²SCAN+rVV10 failed our check. It missed them by 0.22 eV on average (31% of their mean), always binding too strongly, and changes between like cases by 0.22 eV (42%). The other methods' errors in the energies were 11% in rev-vdW-DF2, 34% in vdW-DF2 and 55% in RPBE (4 cases). Against the RPA on its own structures, on Cu, Ru, Mo and TiN, r²SCAN+rVV10 bound molecules more strongly by 0.42 eV on average (44%, in 38 cases), and atoms and radicals by 0.45 eV (12%, in 17). rev-vdW-DF2 did so by 21% and 13%. In 70 random cases, two searches that were at least as thorough as this one differed by over 0.05 eV in five (by up to 1.2 eV, or about 50%), and in a sixth only one of them found a minimum with the molecule whole. So a lower structure is missed in a few per cent or more. In 25 cases, 1.3 to 2 times the area moved the energy by 0.02 eV on average (1%), and 0.19 at most. On ten metallic faces two more held layers moved CO's and O's energies by 0.06 eV on average (2%), and by 0.13 at most.", "doubts": ["Some of these results are doubtful; see the notes after them."], "adsorption_energy_eV": {"r²SCAN+rVV10": -0.68, "rev-vdW-DF2": null, "vdW-DF2": null}, "why_null": {"rev-vdW-DF2": "It didn't keep this form in that functional. It is split into O (bonded to the surface's Cu) and HNO2 (bonded to the surface's Cu). Within the adsorbate 1 N–O bond opened.", "vdW-DF2": "It didn't keep this form in that functional. It is split into O (bonded to the surface's Cu), NO (bonded to the surface's Cu) and OH (bonded to the surface's Cu). Within the adsorbate 2 N–O bonds opened."}, "lower_product_from_another_start": {"about": "So in r²SCAN+rVV10 the whole adsorbate is at best metastable. The barrier to this wasn't calculated and may be high, and other products may lie lower.", "binding": "It is split into NO2 (bonded to the surface's Cu) and OH (bonded to the surface's Cu). Within the adsorbate 1 N–O bond opened.", "energy_from_the_same_zero_eV": {"r²SCAN+rVV10": -2.71, "rev-vdW-DF2": -2.25, "vdW-DF2": -2.45}}, "in_r²SCAN+rVV10": {"geometry": {"about": "A bond here is a distance within 0.4 Å of the sum of two covalent radii, or 0.3 Å with H.", "binding": "Its N is bonded to 1 Cu of the surface; 1 of its O is bonded to 2 Cu of the surface; 1 of its O is bonded to 1 Cu of the surface.", "bonds_to_the_surface": {"adsorbate N (which had bonds to 3 O) to surface Cu": {"ang": [1.96], "bond_index_ICOBI": [0.2]}, "adsorbate O (which had bonds to 1 N) to surface Cu": {"ang": [1.96, 1.98, 2.0], "bond_index_ICOBI": [0.21, 0.2, 0.21]}}, "height_of_its_lowest_O_over_the_outermost_Cu_ang": 1.54, "its_most_changed_bonds_free_and_adsorbed_ang": {"N–O": [[1.206, 1.518], [1.191, 1.342], [1.418, 1.388]], "O–H": [[0.97, 0.976]]}, "angles_free_and_adsorbed_deg": {"at its bonded N": [[113.7, 115.6, 130.7], [105.7, 107.0, 109.3]]}, "largest_move_in_the_slab_but_for_H_ang": {"Cu": 0.18}, "shortest_distance_to_its_periodic_images_ang": 7.93}, "parts_of_the_energy_eV": {"straining_the_slab": 0.22, "straining_the_adsorbate": 4.56, "joining_the_two_in_those_shapes": -5.46}, "rVV10's_term_within_the_whole_eV": -0.32, "bader_charges_e": {"net_on_the_adsorbate's_atoms": -1.17, "at_its_closest_bonds_before_and_after": {"adsorbate N (which had bonds to 3 O)": [0.92, 0.38], "adsorbate O (which had bonds to 1 N)": [-0.45, -0.74], "surface Cu": [-0.03, 0.18]}}, "dipole_of_the_free_adsorbate_debye": 2.21, "work_function_clean_and_covered_eV": [4.93, 4.92], "d_band_centre_of_the_clean_site_from_the_fermi_level_eV": {"Cu": -2.6}, "vibrations": {"about": "Harmonic and unscaled. The slab is fixed but for atoms bonded to the adsorbate (unless 6.5 or more times as heavy as their partner), so some modes are partly the slab's. The zero-point change is with all of it fixed. The adsorbed list has only modes with over 12% of their kinetic energy on the adsorbate. Modes against the surface are rough, and those under 100 cm⁻¹ aren't listed.", "free_per_cm": [3715, 1765, 1346, 1318, 888, 780, 640, 587, 506], "adsorbed_per_cm": [3607, 1445, 967, 915, 709, 654, 550, 411, 380, 289, 276, 267, 224, 200, 181, 170, 132, 129, 126, 103], "change_of_zero_point_energy_on_adsorption_eV": -0.05}, "other_relaxed_structures": [{"binding": "2 of its O are each bonded to 2 Cu of the surface.", "closest_bonds": ["adsorbate O (which had bonds to 1 N) to surface Cu, 1.97 Å", "adsorbate O (which had bonds to 1 N) to surface Cu, 1.99 Å"], "energy_from_the_same_zero_eV": -0.62}], "structure": {"about": "In Å, from the slab's nearest atom, with z along the outward normal.", "cell_ang": [[10.07, 0.0, 0.0], [-5.035, 8.721, 0.0], [0.0, 0.0, 23.0]], "adsorbate": ["O -0.31 -1.20 1.52", "N 1.12 -1.64 1.75", "O 1.86 -0.52 1.87", "O 1.12 -2.32 2.96", "H 1.08 -1.60 3.62"], "nearest_atoms_of_the_slab": ["Cu 0.00 0.00 0.00", "Cu 1.40 -2.43 -0.03", "Cu 2.59 -0.08 0.09", "Cu -1.19 -2.29 0.10", "Cu -2.51 -0.06 -0.05", "Cu 1.33 2.13 -0.04", "Cu 3.90 -2.30 -0.04", "Cu 0.06 -4.51 -0.03", "Cu 0.08 -1.55 -2.01", "Cu 2.61 -4.51 -0.04", "Cu -1.21 2.11 -0.04", "Cu 5.10 -0.10 -0.03", "Cu 3.83 2.09 -0.03", "Cu -3.70 -2.27 -0.03"]}}, "orbital_levels_from_the_vacuum_eV": {"about": "An empty level within 1.2 eV of the vacuum is left out.", "r²SCAN+rVV10": {"free_adsorbate": {"highest_filled": -8.14, "lowest_empty": -3.01}}}, "notes_on_the_results": {"doubts": ["It is partly reduced, with one N–O bond stretched by 26%."]}, "runs_below": "They are those on the slab with its adsorbate, and any that ran out of memory. The references' had like inputs, and are left out with their warnings. The first steps were stopped after six on purpose, which the DFT code can call a failure.", "run_times": ["relaxations with a learned potential, and not DFT (69 atoms): 26 s on one shared H100.", "search for poses with the learned potential PET-MAD-S 1.6.0 and D3 (69 atoms): 1,033 s on 16 vCPUs (AMD EPYC).", "r²SCAN+rVV10 first steps from several poses in the DFT code, 4 runs (69 atoms): 364 to 849 s each on 8 vCPUs (AMD EPYC).", "r²SCAN+rVV10 relaxation, 8 runs (69 atoms): 58 to 934 s each on 8 vCPUs (AMD EPYC).", "r²SCAN+rVV10 forces at displaced structures, for vibrations, in the DFT code, 2 runs (69 atoms): 2,481 to 3,462 s each on 8 vCPUs (AMD EPYC, Intel Xeon).", "r²SCAN+rVV10 single point, 4 runs (69 atoms): 369 to 967 s each on 8 vCPUs (AMD EPYC).", "rev-vdW-DF2 relaxation, 2 runs (69 atoms): 119 to 331 s each on 8 vCPUs (AMD EPYC).", "rev-vdW-DF2 single point, 2 runs (69 atoms): 45 to 59 s each on 16 vCPUs (AMD EPYC).", "vdW-DF2 relaxation, 2 runs (69 atoms): 237 to 634 s each on 8 vCPUs (AMD EPYC).", "vdW-DF2 single point, 2 runs (69 atoms): 61 to 73 s each on 16 vCPUs (AMD EPYC)."]}